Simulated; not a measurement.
{"formula": "Ni2Rh5", "space_group": "I4/mmm", "property": "magnetic moments under pressure", "method": {"name": "r²SCAN, from cells of slightly less and more volume with the shape and atoms relaxed, at 0 K", "program": "dft", "known_error": "In our tests of r²SCAN on three strongly magnetic metals, the net moment's fall with pressure was within 12% of the measured one in two of them, but three times too small in YFe₂, and in 29 crystals whose d ln m/d ln V was 1 or more, another meta-GGA found no magnetic order in half, and typically differed by a factor of two in the rest."}, "notes": ["The remaining notes are on the crystal's structure and ground state.", "r²SCAN can give a metal moments that are too large, or that the real one lacks, and can choose the wrong order."], "caution": "The crystal's structure or ground state is in some doubt; see the notes after the results.", "values": {"log_moment_slope_with_log_volume": 2.52, "hydrostatic_bulk_modulus_GPa": 249}, "structure": {"cell": {"a": 2.663, "c": 25.554}, "sites": [["Ni", "4e", 0, 0, 0.2812], ["Rh", "2a", 0, 0, 0], ["Rh", "4e", 0, 0, 0.1499], ["Rh", "4e", 0, 0, 0.4251]], "relaxed_in": "r²SCAN", "starting_structure": "a calculated one from the Alexandria database"}, "ground_state": {"method": "r²SCAN", "program": "dft", "energy_above_hull_meV_per_atom": 31, "magnetic_order": "ferromagnetic", "kind_of_order_is_decided_in_this_method": false}, "notes_on_the_results": {"notes": ["With 2% less and more volume (steps of 0.02 in ln V), and the shape and atoms relaxed, in the same magnetic order, the pressure changes by +5.23 and −4.73 GPa, which is a bulk modulus of 249 GPa. Each 1% of volume changes a by 0.30% and c by 0.39%.", "The integral of the spin density's size, which is 0.53 μB per atom, changes by −5.22% when squeezed and by +4.87% when stretched, so d ln m/d ln V is 2.52. The net moment changes by −0.157 and +0.145 μB per formula unit.", "The remaining notes are on the crystal's structure and ground state.", "The magnetic order is undecided, since the lowest states are too close to rank with confidence."]}, "run_times": {"this_property": ["r²SCAN relaxation in a fixed cell, 5 runs (7 atoms, 968 k-points, spin-polarised): from 18 s (1 step) to 34 s (3 steps) on 16 vCPUs (Intel Xeon), summing to 2.4 min."]}}